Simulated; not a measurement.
{"formula": "ZrCu12", "space_group": "I4/mmm", "property": "pair of antisites", "of": {"defect": "Cu and Zr on each other's sites", "charge": 0}, "method": {"name": "r²SCAN supercell, relaxed in a fixed cell", "program": "dft", "known_error": "It wasn't checked against measurement; in our tests larger cells changed it by up to 0.52 eV, and may change it by more where the two atoms aren't neighbours or leave their sites."}, "notes": ["Two nearby atoms of unlike elements, from among Cu and Zr, were exchanged in a supercell of 52 atoms that repeats every 9.4 Å, and all atoms were relaxed in the fixed cell.", "An element's sites are numbered in the order in which the structure lists them."], "structure": {"cell": {"a": 8.308, "c": 4.71}, "sites": [["Zr", "2a", 0, 0, 0], ["Cu", "8f", 0.25, 0.25, 0.25], ["Cu", "8i", 0.3534, 0, 0], ["Cu", "8j", 0.2846, 0.5, 0]], "relaxed_in": "r²SCAN", "starting_structure": "a calculated one from the Alexandria database"}, "values": {"energy_to_exchange_two_nearby_atoms_eV": 1.98}, "ground_state": {"method": "r²SCAN", "program": "dft", "energy_above_hull_meV_per_atom": 53, "magnetic_order": "none"}, "notes_on_the_results": {"notes": ["The cheapest pair is Cu2–Zr (2.94 Å), whose exchange takes 1.98 eV.", "The mean distance to the atoms that were nearest to each site goes from 2.57 to 2.66 Å with Zr on Cu2's site (9 Cu, which end at 2.57 to 2.77 Å) and from 3.04 to 3.05 Å with Cu on Zr's site (19 Cu and 1 Zr, which end at 2.59 to 3.47 Å). Those atoms are each site's nearest before the swap, and needn't be so afterwards.", "A learned potential (PET-OMat) gave DFT its first guesses, and found no other low minimum by pushing the atoms around this pair, leaving aside any in which it goes back. Also relaxed: Cu3–Zr (2.96 Å), 0.31 eV higher. That comparison is only on the relaxation's coarser k-points. A further pair was relaxed only with that potential, which puts Cu1–Zr (3.16 Å) higher, though it can misrank them."]}, "run_times": {"this_property": ["The learned potential PET-OMat, relaxations of a supercell with an antisite pair (52 atoms, 3 defect positions): 33 s on 16 vCPUs (AMD EPYC).", "r²SCAN relaxation in a fixed cell, 3 runs (52 atoms, 3×3×3 k-mesh): from 39 s (5 steps) to 47 s (4 steps) on 16 vCPUs (AMD EPYC), summing to 2.1 min.", "r²SCAN single point, 5 runs (52 atoms): from 50 s (3×3×3 k-mesh, spin-polarised) to 2.2 min (6×6×6 k-mesh) on 16 vCPUs, summing to 7.5 min.", "r²SCAN single point, 2 runs (13 atoms): 9 s (108 k-points) and 33 s (864 k-points) on 4 vCPUs (Intel Xeon).", "Together these used 2.8 vCPU-hours.", "Its runs, timed or not, include those on the perfect crystal."]}}